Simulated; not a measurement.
{"formula": "C6H2Cl3NO2", "space_group": "P-1", "property": "refractive index and optical absorption", "method": {"name": "r²SCAN+rVV10 by independent particles, moved to HSE06's gap, without excitons, local fields, phonons or spin–orbit coupling", "program": "dft", "known_error": "In our tests on three crystals of molecules or rare-gas atoms the refractive index was 6 to 9% too high, partly because their relaxed cells are denser than the measured ones."}, "notes": ["Local fields, which are strong in a molecule or a molecular ion, would lower the index most along its bonds, and can halve the birefringence, though they hardly changed a carbonate's.", "The onsets rest on HSE06's gap, which is too narrow in such crystals, and leave out excitons, which lower a real edge and so take back much of that error, or reverse it. In our two tests, that gap lay 0.3 and 0.4 eV above the measured edge of absorption.", "Coordinates of k are in the reciprocal axes of the conventional cell.", "The remaining notes are on the crystal's structure and ground state.", "In a crystal of molecules, the gap in r²SCAN+rVV10 was typically 35 to 45% narrower than by G₀W₀ in our tests."], "structure": {"cell": {"a": 7.329, "b": 7.666, "c": 14.233, "alpha": 84.88, "beta": 78.54, "gamma": 82.37}, "sites": [["C", "2i", 0.0286, 0.2492, 0.4891], ["C", "2i", 0.0709, 0.5305, 0.6613], ["C", "2i", 0.1146, 0.3984, 0.3319], ["C", "2i", 0.1636, 0.2889, 0.4081], ["C", "2i", 0.1585, 0.6776, 0.5079], ["C", "2i", 0.209, 0.5664, 0.5829], ["C", "2i", 0.2029, 0.0606, 0.9405], ["C", "2i", 0.2213, 0.1027, 0.0306], ["C", "2i", 0.2551, 0.8874, 0.9165], ["C", "2i", 0.291, 0.9745, 0.0954], ["C", "2i", 0.326, 0.7567, 0.9777], ["C", "2i", 0.3447, 0.8016, 0.067], ["H", "2i", 0.1494, 0.1599, 0.8906], ["H", "2i", 0.2185, 0.4301, 0.2696], ["H", "2i", 0.3522, 0.5077, 0.5806], ["H", "2i", 0.3666, 0.6236, 0.9558], ["O", "2i", 0.0033, 0.3842, 0.8105], ["O", "2i", 0.155, 0.9502, 0.7723], ["O", "2i", 0.2823, 0.33, 0.7262], ["O", "2i", 0.2992, 0.6901, 0.7985], ["N", "2i", 0.1233, 0.4066, 0.7383], ["N", "2i", 0.2353, 0.8393, 0.8221], ["Cl", "2i", 0.0898, 0.1158, 0.5831], ["Cl", "2i", 0.1552, 0.3161, 0.0631], ["Cl", "2i", 0.3129, 0.0271, 0.2061], ["Cl", "2i", 0.3285, 0.7225, 0.4101], ["Cl", "2i", 0.3947, 0.2051, 0.4027], ["Cl", "2i", 0.4429, 0.6442, 0.1414]], "relaxed_in": "r²SCAN+rVV10", "starting_structure": "a measured one from the Crystallography Open Database"}, "values": {"refractive_index_at_long_wavelengths": 1.87, "electronic_permittivity": 3.49, "refractive_index_at_589_nm": 1.94, "refractive_index_at_589_nm_by_polarisation": {"at 37° from a": 1.73, "at 53° from c": 1.94, "at 39° from c": 2.14}, "birefringence_at_long_wavelengths": 0.346, "birefringence_at_589_nm": 0.412, "abbe_number": 14, "onset_of_direct_absorption_at_1_per_μm_eV": 3.51, "onset_above_band_gap_eV": 0.02, "onset_of_direct_absorption_at_10_per_μm_eV": 3.66, "direct_absorption_at_589_nm_per_μm": 0, "efficiency_of_an_ideal_solar_cell_0.5_μm_thick_by_direct_absorption_percent": 1.2}, "ground_state": {"method": "r²SCAN+rVV10", "program": "dft", "energy_above_hull_meV_per_atom": 405, "magnetic_order": "none"}, "notes_on_the_results": {"notes": ["Every transition is moved up by 0.83 eV, which makes the least direct gap 3.51 eV, as in HSE06. The band gap in HSE06 is 3.48 eV, and without phonons nothing is absorbed between the two.", "The transition across r²SCAN+rVV10's least direct gap, at the zone-boundary point k = (0, 0.5, 0), is weak: its Kane energy 2|p|²/m is 0.17 eV, as a mean over polarisations. The first transition at that point whose mean Kane energy is 1 eV or more lies 0.66 eV higher.", "Some polarisation reaches 1 per μm at 3.51 eV, and at 3.62 eV all of them do, a spread of 0.12 eV. The first polarisation lies at 42° from c and the last at 33° from a, 86° apart.", "Up to 11 eV, the mean ε₂, smoothed by 0.1 eV, has peaks of 3.4 at 3.8 eV, 6.1 at 5.5 eV and 1.1 at 8.2 eV.", "The remaining notes are on the crystal's structure and ground state.", "Its volume ends 6% smaller than in the measured structure from which it began. The calculation leaves out thermal and zero-point expansion."]}, "run_times": {"this_property": ["HSE06 single point with band energies (56 atoms, 12 k-points, bands at 11 k-points): 61 s on 32 vCPUs (Intel Xeon).", "r²SCAN+rVV10 single point with independent-particle optics (56 atoms, 24 k-points, 12-point k-mesh for the optics, 294 bands, k·p interpolation between the k-points): 2.5 min on 16 vCPUs (Intel Xeon).", "r²SCAN+rVV10 single point with independent-particle optics (56 atoms, 24 k-points, 1 k-point for the optics, 87 empty bands): 45 s on 16 vCPUs (Intel Xeon).", "Together these used 84 vCPU-minutes."]}}